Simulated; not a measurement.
{"material": "amorphous Si₀.₈Sn₀.₂O₁.₇₁N₀.₁₉ on GaN", "family": "amorphous insulators on GaN and silicon carbide", "design": {"channel": "GaN", "host": "Si", "guest": "Sn", "share": 0.2, "nitrogen": 0.1}, "what": "one periodic stack of amorphous Si₀.₈Sn₀.₂O₁.₇₁N₀.₁₉ and GaN(0001), with two interfaces", "formula": "Ga120Sn8H18N128O77Si32", "method": "Quenched from the melt with the learned potential PET-MAD, and partly relaxed in r²SCAN with the channel's inner planes held. The barriers use this stack's line-up, HSE06 edges for the channel, and dielectric-dependent PBE0 edges for the vibrating glass. The channel is two mirrored halves, whose backs are capped with hydrogen and face each other across a gap.", "check_against_measurements": {"summary": "Barriers for holes were compared with 18 photoemission values from three groups, mostly of simple oxides on GaN. A change of insulator within one group's values was 0.63 eV off, against 1.03 eV for predicting no change, but among the metal oxides alone it was hardly better than predicting no change. Barriers for electrons failed the same check (1.6 eV off, no better than no change), and oxynitrides, the interface's own dipole and the other properties are unchecked.", "properties": {"barrier for holes": {"bar": "missed, with an error in a change of 0.63 eV, where 0.5 was allowed and predicting no change gives 1.03", "least_change_taken_as_resolved": "0.65 eV"}}, "failed": {"barrier for electrons": "an error in a change of 1.63 eV, against a bar of 0.50 and 1.60 for predicting no change"}}, "known_limit": "Against 12 measured cases on GaN and SiC, ten of this method's conduction edges were within about 0.8 eV, as often high as low. MgO's was about 3 eV too low, and that of an oxide of Al and Ti 1.5 eV too high. So a change in the barrier for electrons between insulators was no better than predicting none.", "caveats": ["By our own rule, a cell is partly crystallised if its cations' strongest Bragg peak is over half a perfect crystal's. Glassy ones have 0.15 to 0.4 of it, and some lie between.", "The hybrid's gaps of these glasses can miss those of real films by about 2 eV either way. Silica's is 9.9 eV against a measured 8.9 (Afanas'ev and Stesmans, 2000), and MgO's barriers on GaN are 2.3 eV for holes and 0.1 for electrons, against a measured 1.2 and 2.8 (Supardan and colleagues, 2019)."], "against_photoemission": "This very pair wasn't compared. In the check's SiO₂ on GaN, the barrier for holes is within 0.1 eV of the median of 2 series of measurements (whose values span 1.2 eV). Nitrogen moves the valence edge, and this design may miss by another amount.", "quench_ps": 13.8, "partly_crystallised": false, "strongest_bragg_peak_of_the_cations": 0.209, "barriers_ev": {"electrons": null, "holes": null}, "r2scan_gap_at_one_k_point_ev": 0.038, "largest_force_left_ev_angstrom": 0.083, "structure_from_learned_potential": {"lattice_angstrom": [[9.567, 5.524, 0.0], [-9.567, 5.524, 0.0], [0.0, 0.0, 49.244]], "sites_fractional": [["Ga", 0.9997, 0.5012, 0.5716], ["Ga", 0.1717, 0.843, 0.5714], ["Ga", 0.9943, 0.006, 0.569], ["Ga", 0.1668, 0.3313, 0.5708], ["Ga", 0.3332, 0.6671, 0.5712], ["Ga", 0.3263, 0.166, 0.5664], ["Ga", 0.5051, 0.4955, 0.5682], ["Ga", 0.662, 0.8304, 0.5705], ["Ga", 0.487, 0.9935, 0.5698], ["Ga", 0.6555, 0.3451, 0.5704], ["Ga", 0.8357, 0.6677, 0.5717], ["Ga", 0.8336, 0.1652, 0.5659], ["N", 0.1651, 0.6722, 0.558], ["N", 0.3284, 0.0015, 0.5546], ["N", 0.1606, 0.1677, 0.5552], ["N", 0.3376, 0.4999, 0.5571], ["N", 0.4976, 0.8326, 0.5569], ["N", 0.4912, 0.326, 0.5533], ["N", 0.6696, 0.6685, 0.5569], ["N", 0.8228, 0.9959, 0.5551], ["N", 0.6615, 0.1695, 0.5612], ["N", 0.8323, 0.4982, 0.5576], ["N", 0.0001, 0.8382, 0.558], ["N", 0.9984, 0.3332, 0.5567], ["Ga", 0.1668, 0.6682, 0.5181], ["Ga", 0.3317, 0.9994, 0.5161], ["Ga", 0.1658, 0.1674, 0.5165], ["Ga", 0.3341, 0.5, 0.5176], ["Ga", 0.4996, 0.8323, 0.5175], ["Ga", 0.499, 0.3326, 0.5153], ["Ga", 0.6676, 0.6673, 0.5174], ["Ga", 0.8318, 0.9983, 0.5161], ["Ga", 0.6647, 0.1671, 0.5177], ["Ga", 0.834, 0.5002, 0.5178], ["Ga", 0.0003, 0.8337, 0.5179], ["Ga", 0.0013, 0.3346, 0.5171], ["N", 0.0, 0.5, 0.504], ["N", 0.1667, 0.8333, 0.504], ["N", 0.0, 0.0, 0.504], ["N", 0.1667, 0.3333, 0.504], ["N", 0.3333, 0.6667, 0.504], ["N", 0.3333, 0.1667, 0.504], ["N", 0.5, 0.5, 0.504], ["N", 0.6667, 0.8333, 0.504], ["N", 0.5, 0.0, 0.504], ["N", 0.6667, 0.3333, 0.504], ["N", 0.8333, 0.6667, 0.504], ["N", 0.8333, 0.1667, 0.504], ["Ga", 0.0, 0.5, 0.4643], ["Ga", 0.1667, 0.8333, 0.4643], ["Ga", 0.0, 0.0, 0.4643], ["Ga", 0.1667, 0.3333, 0.4643], ["Ga", 0.3333, 0.6667, 0.4643], ["Ga", 0.3333, 0.1667, 0.4643], ["Ga", 0.5, 0.5, 0.4643], ["Ga", 0.6667, 0.8333, 0.4643], ["Ga", 0.5, 0.0, 0.4643], ["Ga", 0.6667, 0.3333, 0.4643], ["Ga", 0.8333, 0.6667, 0.4643], ["Ga", 0.8333, 0.1667, 0.4643], ["N", 0.1667, 0.6667, 0.4513], ["N", 0.3333, 1.0, 0.4513], ["N", 0.1667, 0.1667, 0.4513], ["N", 0.3333, 0.5, 0.4513], ["N", 0.5, 0.8333, 0.4513], ["N", 0.5, 0.3333, 0.4513], ["N", 0.6667, 0.6667, 0.4513], ["N", 0.8333, 1.0, 0.4513], ["N", 0.6667, 0.1667, 0.4513], ["N", 0.8333, 0.5, 0.4513], ["N", 0.0, 0.8333, 0.4513], ["N", 1.0, 0.3333, 0.4513], ["Ga", 0.1667, 0.6667, 0.4115], ["Ga", 0.3333, 1.0, 0.4115], ["Ga", 0.1667, 0.1667, 0.4115], ["Ga", 0.3333, 0.5, 0.4115], ["Ga", 0.5, 0.8333, 0.4115], ["Ga", 0.5, 0.3333, 0.4115], ["Ga", 0.6667, 0.6667, 0.4115], ["Ga", 0.8333, 1.0, 0.4115], ["Ga", 0.6667, 0.1667, 0.4115], ["Ga", 0.8333, 0.5, 0.4115], ["Ga", 0.0, 0.8333, 0.4115], ["Ga", 1.0, 0.3333, 0.4115], ["N", 0.0, 0.5, 0.3985], ["N", 0.1667, 0.8333, 0.3985], ["N", 0.0, 0.0, 0.3985], ["N", 0.1667, 0.3333, 0.3985], ["N", 0.3333, 0.6667, 0.3985], ["N", 0.3333, 0.1667, 0.3985], ["N", 0.5, 0.5, 0.3985], ["N", 0.6667, 0.8333, 0.3985], ["N", 0.5, 0.0, 0.3985], ["N", 0.6667, 0.3333, 0.3985], ["N", 0.8333, 0.6667, 0.3985], ["N", 0.8333, 0.1667, 0.3985], ["Ga", 0.0, 0.5, 0.3588], ["Ga", 0.1667, 0.8333, 0.3588], ["Ga", 0.0, 0.0, 0.3588], ["Ga", 0.1667, 0.3333, 0.3588], ["Ga", 0.3333, 0.6667, 0.3588], ["Ga", 0.3333, 0.1667, 0.3588], ["Ga", 0.5, 0.5, 0.3588], ["Ga", 0.6667, 0.8333, 0.3588], ["Ga", 0.5, 0.0, 0.3588], ["Ga", 0.6667, 0.3333, 0.3588], ["Ga", 0.8333, 0.6667, 0.3588], ["Ga", 0.8333, 0.1667, 0.3588], ["N", 0.1667, 0.6667, 0.3458], ["N", 0.3333, 1.0, 0.3458], ["N", 0.1667, 0.1667, 0.3458], ["N", 0.3333, 0.5, 0.3458], ["N", 0.5, 0.8333, 0.3458], ["N", 0.5, 0.3333, 0.3458], ["N", 0.6667, 0.6667, 0.3458], ["N", 0.8333, 1.0, 0.3458], ["N", 0.6667, 0.1667, 0.3458], ["N", 0.8333, 0.5, 0.3458], ["N", 0.0, 0.8333, 0.3458], ["N", 1.0, 0.3333, 0.3458], ["H", 0.3333, 1.0, 0.3251], ["H", 0.1667, 0.1667, 0.3251], ["H", 0.3333, 0.5, 0.3251], ["H", 0.5, 0.8333, 0.3251], ["H", 0.6667, 0.6667, 0.3251], ["H", 0.6667, 0.1667, 0.3251], ["H", 0.8333, 0.5, 0.3251], ["H", 0.0, 0.8333, 0.3251], ["H", 1.0, 0.3333, 0.3251], ["Ga", 0.0011, 0.5, 0.9986], ["Ga", 0.1717, 0.8293, 0.0017], ["Ga", 0.0019, 0.0044, 0.9992], ["Ga", 0.1681, 0.3347, 0.0001], ["Ga", 0.3343, 0.6653, 0.9998], ["Ga", 0.3269, 0.1632, 0.9997], ["Ga", 0.4962, 0.4918, 0.002], ["Ga", 0.6697, 0.8299, 0.9973], ["Ga", 0.4997, 0.0001, 0.0067], ["Ga", 0.6656, 0.337, 0.0007], ["Ga", 0.838, 0.667, 0.9994], ["Ga", 0.834, 0.1722, 0.9989], ["N", 0.1672, 0.6588, 0.0142], ["N", 0.3334, 0.9995, 0.0141], ["N", 0.1656, 0.1691, 0.0139], ["N", 0.3349, 0.4994, 0.0144], ["N", 0.5047, 0.8343, 0.012], ["N", 0.494, 0.3255, 0.0142], ["N", 0.667, 0.6622, 0.0119], ["N", 0.8308, 0.0017, 0.0115], ["N", 0.6649, 0.169, 0.0134], ["N", 0.8371, 0.5018, 0.0131], ["N", 0.0035, 0.8354, 0.0126], ["N", 0.0011, 0.3346, 0.0126], ["Ga", 0.1664, 0.6643, 0.053], ["Ga", 0.332, 0.0005, 0.0537], ["Ga", 0.1666, 0.1675, 0.0527], ["Ga", 0.3329, 0.4992, 0.0531], ["Ga", 0.5008, 0.8314, 0.0528], ["Ga", 0.4987, 0.3318, 0.0531], ["Ga", 0.667, 0.6661, 0.0522], ["Ga", 0.8332, 0.0006, 0.0516], ["Ga", 0.6682, 0.1687, 0.0534], ["Ga", 0.8349, 0.501, 0.0525], ["Ga", 0.0003, 0.834, 0.0524], ["Ga", 0.0009, 0.3342, 0.0522], ["N", 0.0, 0.5, 0.0657], ["N", 0.1667, 0.8333, 0.0657], ["N", 0.0, 0.0, 0.0657], ["N", 0.1667, 0.3333, 0.0657], ["N", 0.3333, 0.6667, 0.0657], ["N", 0.3333, 0.1667, 0.0657], ["N", 0.5, 0.5, 0.0657], ["N", 0.6667, 0.8333, 0.0657], ["N", 0.5, 0.0, 0.0657], ["N", 0.6667, 0.3333, 0.0657], ["N", 0.8333, 0.6667, 0.0657], ["N", 0.8333, 0.1667, 0.0657], ["Ga", 0.0, 0.5, 0.1055], ["Ga", 0.1667, 0.8333, 0.1055], ["Ga", 0.0, 0.0, 0.1055], ["Ga", 0.1667, 0.3333, 0.1055], ["Ga", 0.3333, 0.6667, 0.1055], ["Ga", 0.3333, 0.1667, 0.1055], ["Ga", 0.5, 0.5, 0.1055], ["Ga", 0.6667, 0.8333, 0.1055], ["Ga", 0.5, 0.0, 0.1055], ["Ga", 0.6667, 0.3333, 0.1055], ["Ga", 0.8333, 0.6667, 0.1055], ["Ga", 0.8333, 0.1667, 0.1055], ["N", 0.1667, 0.6667, 0.1185], ["N", 0.3333, 1.0, 0.1185], ["N", 0.1667, 0.1667, 0.1185], ["N", 0.3333, 0.5, 0.1185], ["N", 0.5, 0.8333, 0.1185], ["N", 0.5, 0.3333, 0.1185], ["N", 0.6667, 0.6667, 0.1185], ["N", 0.8333, 1.0, 0.1185], ["N", 0.6667, 0.1667, 0.1185], ["N", 0.8333, 0.5, 0.1185], ["N", 0.0, 0.8333, 0.1185], ["N", 1.0, 0.3333, 0.1185], ["Ga", 0.1667, 0.6667, 0.1582], ["Ga", 0.3333, 1.0, 0.1582], ["Ga", 0.1667, 0.1667, 0.1582], ["Ga", 0.3333, 0.5, 0.1582], ["Ga", 0.5, 0.8333, 0.1582], ["Ga", 0.5, 0.3333, 0.1582], ["Ga", 0.6667, 0.6667, 0.1582], ["Ga", 0.8333, 1.0, 0.1582], ["Ga", 0.6667, 0.1667, 0.1582], ["Ga", 0.8333, 0.5, 0.1582], ["Ga", 0.0, 0.8333, 0.1582], ["Ga", 1.0, 0.3333, 0.1582], ["N", 0.0, 0.5, 0.1712], ["N", 0.1667, 0.8333, 0.1712], ["N", 0.0, 0.0, 0.1712], ["N", 0.1667, 0.3333, 0.1712], ["N", 0.3333, 0.6667, 0.1712], ["N", 0.3333, 0.1667, 0.1712], ["N", 0.5, 0.5, 0.1712], ["N", 0.6667, 0.8333, 0.1712], ["N", 0.5, 0.0, 0.1712], ["N", 0.6667, 0.3333, 0.1712], ["N", 0.8333, 0.6667, 0.1712], ["N", 0.8333, 0.1667, 0.1712], ["Ga", 0.0, 0.5, 0.211], ["Ga", 0.1667, 0.8333, 0.211], ["Ga", 0.0, 0.0, 0.211], ["Ga", 0.1667, 0.3333, 0.211], ["Ga", 0.3333, 0.6667, 0.211], ["Ga", 0.3333, 0.1667, 0.211], ["Ga", 0.5, 0.5, 0.211], ["Ga", 0.6667, 0.8333, 0.211], ["Ga", 0.5, 0.0, 0.211], ["Ga", 0.6667, 0.3333, 0.211], ["Ga", 0.8333, 0.6667, 0.211], ["Ga", 0.8333, 0.1667, 0.211], ["N", 0.1667, 0.6667, 0.224], ["N", 0.3333, 1.0, 0.224], ["N", 0.1667, 0.1667, 0.224], ["N", 0.3333, 0.5, 0.224], ["N", 0.5, 0.8333, 0.224], ["N", 0.5, 0.3333, 0.224], ["N", 0.6667, 0.6667, 0.224], ["N", 0.8333, 1.0, 0.224], ["N", 0.6667, 0.1667, 0.224], ["N", 0.8333, 0.5, 0.224], ["N", 0.0, 0.8333, 0.224], ["N", 1.0, 0.3333, 0.224], ["H", 0.3333, 1.0, 0.2447], ["H", 0.1667, 0.1667, 0.2447], ["H", 0.3333, 0.5, 0.2447], ["H", 0.5, 0.8333, 0.2447], ["H", 0.6667, 0.6667, 0.2447], ["H", 0.6667, 0.1667, 0.2447], ["H", 0.8333, 0.5, 0.2447], ["H", 0.0, 0.8333, 0.2447], ["H", 1.0, 0.3333, 0.2447], ["Si", 0.6933, 0.5265, 0.6243], ["N", 0.6374, 0.8597, 0.6623], ["O", 0.7717, 0.3565, 0.9235], ["O", 0.7784, 0.5534, 0.7814], ["Sn", 0.7178, 0.0767, 0.6604], ["O", 0.1075, 0.5995, 0.6916], ["O", 0.9776, 0.509, 0.96], ["O", 0.8125, 0.2335, 0.966], ["O", 0.0272, 0.6642, 0.8088], ["O", 0.9307, 0.4912, 0.8684], ["O", 0.0094, 0.0465, 0.7804], ["Si", 0.9727, 0.0539, 0.633], ["N", 0.9459, 0.0234, 0.8409], ["N", 0.3343, 0.5003, 0.9174], ["Si", 0.9294, 0.1371, 0.8628], ["O", 0.3112, 0.8415, 0.813], ["Si", 0.9591, 0.1487, 0.7922], ["O", 0.0315, 0.493, 0.6074], ["Si", 0.1725, 0.4943, 0.6176], ["O", 0.9706, 0.0797, 0.6006], ["O", 0.3303, 0.0268, 0.6446], ["O", 0.7705, 0.4975, 0.8321], ["O", 0.1284, 0.2627, 0.7408], ["Si", 0.4741, 0.8144, 0.6739], ["O", 0.9446, 0.8321, 0.8675], ["Si", 0.0736, 0.6194, 0.8807], ["N", 0.6901, 0.3974, 0.6412], ["O", 0.3166, 0.1651, 0.6029], ["O", 0.5311, 0.7999, 0.8169], ["O", 0.571, 0.098, 0.907], ["Si", 0.8587, 0.6153, 0.8094], ["O", 0.3842, 0.3547, 0.7129], ["Si", 0.9728, 0.8839, 0.8364], ["O", 0.4977, 0.9635, 0.8521], ["Sn", 0.0757, 0.636, 0.736], ["Si", 0.4792, 0.9097, 0.821], ["O", 0.0206, 0.7463, 0.7107], ["O", 0.591, 0.0354, 0.7492], ["O", 0.6565, 0.8334, 0.6073], ["Si", 0.887, 0.3544, 0.9434], ["O", 0.5215, 0.3094, 0.9211], ["O", 0.1315, 0.0988, 0.6432], ["O", 0.1751, 0.3571, 0.607], ["Si", 0.9623, 0.7851, 0.6294], ["O", 0.8195, 0.1324, 0.7789], ["O", 0.3741, 0.917, 0.6002], ["Si", 0.3402, 0.5045, 0.9517], ["O", 0.1771, 0.1722, 0.92], ["O", 0.5979, 0.3929, 0.7427], ["O", 0.0703, 0.2602, 0.8741], ["Si", 0.697, 0.7936, 0.6364], ["O", 0.0148, 0.6644, 0.9062], ["Si", 0.2295, 0.0571, 0.626], ["O", 0.0902, 0.4964, 0.7589], ["O", 0.0195, 0.7358, 0.6555], ["Si", 0.3523, 0.6234, 0.8932], ["O", 0.1528, 0.7347, 0.8571], ["Sn", 0.5873, 0.9552, 0.8851], ["Sn", 0.059, 0.7355, 0.9423], ["Si", 0.7406, 0.4305, 0.7588], ["O", 0.1269, 0.918, 0.8272], ["O", 0.5987, 0.4509, 0.5964], ["O", 0.9825, 0.3263, 0.9233], ["O", 0.7919, 0.084, 0.8799], ["Si", 0.4851, 0.2882, 0.72], ["O", 0.8395, 0.5134, 0.6846], ["Si", 0.7766, 0.4753, 0.8646], ["O", 0.3883, 0.5933, 0.8637], ["O", 0.8259, 0.8137, 0.9141], ["O", 0.3118, 0.6323, 0.607], ["O", 0.1271, 0.9262, 0.9299], ["Si", 0.5689, 0.4256, 0.9447], ["O", 0.6345, 0.6244, 0.6387], ["Si", 0.7606, 0.7381, 0.9427], ["O", 0.6585, 0.4071, 0.9679], ["Sn", 0.1058, 0.0477, 0.7434], ["O", 0.1106, 0.8964, 0.6117], ["O", 0.8767, 0.7132, 0.9609], ["O", 0.5737, 0.3074, 0.6927], ["O", 0.3768, 0.8221, 0.65], ["O", 0.6805, 0.7883, 0.8691], ["O", 0.3157, 0.4827, 0.7524], ["Si", 0.1582, 0.0682, 0.9448], ["O", 0.6594, 0.3227, 0.8753], ["Si", 0.2718, 0.3881, 0.7243], ["O", 0.9089, 0.1369, 0.6486], ["O", 0.1731, 0.493, 0.6506], ["Si", 0.6279, 0.2633, 0.9065], ["N", 0.9267, 0.1187, 0.827], ["O", 0.7021, 0.8152, 0.9614], ["O", 0.5694, 0.049, 0.8022], ["Si", 0.6671, 0.1241, 0.776], ["O", 0.5858, 0.068, 0.632], ["N", 0.3659, 0.1228, 0.7306], ["Sn", 0.4166, 0.9728, 0.7287], ["O", 0.193, 0.4227, 0.7009], ["O", 0.7462, 0.5883, 0.8799], ["Si", 0.7935, 0.7533, 0.883], ["Si", 0.7117, 0.3639, 0.673], ["O", 0.1853, 0.5785, 0.8919], ["O", 0.2677, 0.7893, 0.7419], ["Si", 0.1536, 0.3987, 0.7639], ["Si", 0.4197, 0.9593, 0.6317], ["O", 0.0896, 0.3115, 0.7914], ["O", 0.4475, 0.4441, 0.9631], ["N", 0.8522, 0.6512, 0.6094], ["N", 0.8792, 0.8757, 0.6388], ["O", 0.8589, 0.7615, 0.8166], ["Sn", 0.546, 0.6448, 0.8366], ["O", 0.3779, 0.6597, 0.6863], ["O", 0.0232, 0.0393, 0.9633], ["O", 0.4546, 0.783, 0.904], ["O", 0.7081, 0.287, 0.7742], ["O", 0.5049, 0.94, 0.6954], ["Si", 0.9883, 0.6517, 0.6836], ["Si", 0.2148, 0.5456, 0.6806], ["O", 0.2098, 0.7934, 0.9679], ["O", 0.6477, 0.582, 0.9326], ["O", 0.1901, 0.3808, 0.9633], ["O", 0.299, 0.1326, 0.9637], ["Sn", 0.1452, 0.3232, 0.9114], ["Si", 0.1604, 0.7882, 0.8263], ["O", 0.3887, 0.6532, 0.9653], ["O", 0.7627, 0.2491, 0.6782], ["O", 0.8741, 0.4965, 0.7391]]}, "structure_after_r2scan": {"lattice_angstrom": [[9.567, 5.524, 0.0], [-9.567, 5.524, 0.0], [0.0, 0.0, 49.244]], "sites_fractional": [["Ga", 0.0007, 0.5012, 0.5712], ["Ga", 0.17, 0.8413, 0.5706], ["Ga", 0.9965, 0.0065, 0.5688], ["Ga", 0.1677, 0.3316, 0.5708], ["Ga", 0.3344, 0.6677, 0.5707], ["Ga", 0.3278, 0.1658, 0.5665], ["Ga", 0.5055, 0.4957, 0.5687], ["Ga", 0.6642, 0.8318, 0.5713], ["Ga", 0.4886, 0.9939, 0.5695], ["Ga", 0.6568, 0.3454, 0.5701], ["Ga", 0.8361, 0.6672, 0.5721], ["Ga", 0.8332, 0.1668, 0.5654], ["N", 0.166, 0.6721, 0.5576], ["N", 0.3288, 0.0006, 0.5547], ["N", 0.1627, 0.1684, 0.5552], ["N", 0.3384, 0.5001, 0.5571], ["N", 0.5002, 0.8332, 0.557], ["N", 0.4926, 0.3275, 0.5536], ["N", 0.6702, 0.6688, 0.5574], ["N", 0.8248, 0.9974, 0.5555], ["N", 0.6616, 0.1702, 0.5607], ["N", 0.8331, 0.499, 0.5576], ["N", 0.9996, 0.8374, 0.558], ["N", 0.9994, 0.3335, 0.5566], ["Ga", 0.167, 0.6682, 0.5178], ["Ga", 0.3318, 0.9994, 0.5161], ["Ga", 0.1662, 0.1677, 0.5165], ["Ga", 0.3344, 0.4999, 0.5177], ["Ga", 0.5001, 0.8323, 0.5176], ["Ga", 0.4989, 0.3328, 0.5155], ["Ga", 0.6676, 0.6674, 0.5177], ["Ga", 0.8318, 0.9982, 0.5164], ["Ga", 0.6646, 0.1673, 0.5176], ["Ga", 0.834, 0.5004, 0.5177], ["Ga", 1.0, 0.8335, 0.5178], ["Ga", 0.0017, 0.3347, 0.517], ["N", 0.0, 0.5, 0.504], ["N", 0.1667, 0.8333, 0.504], ["N", 0.0, 0.0, 0.504], ["N", 0.1667, 0.3333, 0.504], ["N", 0.3333, 0.6667, 0.504], ["N", 0.3333, 0.1667, 0.504], ["N", 0.5, 0.5, 0.504], ["N", 0.6667, 0.8333, 0.504], ["N", 0.5, 0.0, 0.504], ["N", 0.6667, 0.3333, 0.504], ["N", 0.8333, 0.6667, 0.504], ["N", 0.8333, 0.1667, 0.504], ["Ga", 0.0, 0.5, 0.4643], ["Ga", 0.1667, 0.8333, 0.4643], ["Ga", 0.0, 0.0, 0.4643], ["Ga", 0.1667, 0.3333, 0.4643], ["Ga", 0.3333, 0.6667, 0.4643], ["Ga", 0.3333, 0.1667, 0.4643], ["Ga", 0.5, 0.5, 0.4643], ["Ga", 0.6667, 0.8333, 0.4643], ["Ga", 0.5, 0.0, 0.4643], ["Ga", 0.6667, 0.3333, 0.4643], ["Ga", 0.8333, 0.6667, 0.4643], ["Ga", 0.8333, 0.1667, 0.4643], ["N", 0.1667, 0.6667, 0.4513], ["N", 0.3333, 1.0, 0.4513], ["N", 0.1667, 0.1667, 0.4513], ["N", 0.3333, 0.5, 0.4513], ["N", 0.5, 0.8333, 0.4513], ["N", 0.5, 0.3333, 0.4513], ["N", 0.6667, 0.6667, 0.4513], ["N", 0.8333, 1.0, 0.4513], ["N", 0.6667, 0.1667, 0.4513], ["N", 0.8333, 0.5, 0.4513], ["N", 0.0, 0.8333, 0.4513], ["N", 1.0, 0.3333, 0.4513], ["Ga", 0.1667, 0.6667, 0.4115], ["Ga", 0.3333, 1.0, 0.4115], ["Ga", 0.1667, 0.1667, 0.4115], ["Ga", 0.3333, 0.5, 0.4115], ["Ga", 0.5, 0.8333, 0.4115], ["Ga", 0.5, 0.3333, 0.4115], ["Ga", 0.6667, 0.6667, 0.4115], ["Ga", 0.8333, 1.0, 0.4115], ["Ga", 0.6667, 0.1667, 0.4115], ["Ga", 0.8333, 0.5, 0.4115], ["Ga", 0.0, 0.8333, 0.4115], ["Ga", 1.0, 0.3333, 0.4115], ["N", 0.0, 0.5, 0.3985], ["N", 0.1667, 0.8333, 0.3985], ["N", 0.0, 0.0, 0.3985], ["N", 0.1667, 0.3333, 0.3985], ["N", 0.3333, 0.6667, 0.3985], ["N", 0.3333, 0.1667, 0.3985], ["N", 0.5, 0.5, 0.3985], ["N", 0.6667, 0.8333, 0.3985], ["N", 0.5, 0.0, 0.3985], ["N", 0.6667, 0.3333, 0.3985], ["N", 0.8333, 0.6667, 0.3985], ["N", 0.8333, 0.1667, 0.3985], ["Ga", 0.0, 0.5, 0.3588], ["Ga", 0.1667, 0.8333, 0.3588], ["Ga", 0.0, 0.0, 0.3588], ["Ga", 0.1667, 0.3333, 0.3588], ["Ga", 0.3333, 0.6667, 0.3588], ["Ga", 0.3333, 0.1667, 0.3588], ["Ga", 0.5, 0.5, 0.3588], ["Ga", 0.6667, 0.8333, 0.3588], ["Ga", 0.5, 0.0, 0.3588], ["Ga", 0.6667, 0.3333, 0.3588], ["Ga", 0.8333, 0.6667, 0.3588], ["Ga", 0.8333, 0.1667, 0.3588], ["N", 0.1667, 0.6667, 0.3458], ["N", 0.3333, 1.0, 0.3458], ["N", 0.1667, 0.1667, 0.3458], ["N", 0.3333, 0.5, 0.3458], ["N", 0.5, 0.8333, 0.3458], ["N", 0.5, 0.3333, 0.3458], ["N", 0.6667, 0.6667, 0.3458], ["N", 0.8333, 1.0, 0.3458], ["N", 0.6667, 0.1667, 0.3458], ["N", 0.8333, 0.5, 0.3458], ["N", 0.0, 0.8333, 0.3458], ["N", 1.0, 0.3333, 0.3458], ["H", 0.3333, 1.0, 0.3251], ["H", 0.1667, 0.1667, 0.3251], ["H", 0.3333, 0.5, 0.3251], ["H", 0.5, 0.8333, 0.3251], ["H", 0.6667, 0.6667, 0.3251], ["H", 0.6667, 0.1667, 0.3251], ["H", 0.8333, 0.5, 0.3251], ["H", 0.0, 0.8333, 0.3251], ["H", 1.0, 0.3333, 0.3251], ["Ga", 0.0016, 0.4998, 0.9984], ["Ga", 0.1713, 0.8288, 0.0019], ["Ga", 0.0027, 0.0047, 0.9992], ["Ga", 0.1689, 0.3352, 0.9998], ["Ga", 0.3351, 0.6655, 0.9999], ["Ga", 0.3271, 0.1634, 0.9997], ["Ga", 0.4972, 0.4921, 0.0019], ["Ga", 0.6702, 0.8297, 0.9977], ["Ga", 0.5003, 0.0005, 0.0061], ["Ga", 0.6663, 0.3379, 0.0009], ["Ga", 0.8384, 0.6672, 0.9996], ["Ga", 0.8346, 0.1724, 0.9988], ["N", 0.1677, 0.6587, 0.0142], ["N", 0.3337, 0.9997, 0.0139], ["N", 0.1661, 0.1696, 0.0138], ["N", 0.3359, 0.4995, 0.0143], ["N", 0.5053, 0.8346, 0.0121], ["N", 0.4944, 0.326, 0.0142], ["N", 0.6679, 0.662, 0.0121], ["N", 0.8316, 0.0019, 0.0114], ["N", 0.6658, 0.1695, 0.0132], ["N", 0.8384, 0.5024, 0.0131], ["N", 0.0039, 0.8357, 0.0127], ["N", 0.0021, 0.335, 0.0125], ["Ga", 0.1662, 0.6642, 0.053], ["Ga", 0.3322, 0.0006, 0.0536], ["Ga", 0.1666, 0.1677, 0.0527], ["Ga", 0.3329, 0.4991, 0.053], ["Ga", 0.5008, 0.8316, 0.0528], ["Ga", 0.4986, 0.332, 0.0531], ["Ga", 0.6671, 0.6659, 0.0523], ["Ga", 0.8334, 0.0007, 0.0516], ["Ga", 0.6682, 0.1686, 0.0532], ["Ga", 0.8352, 0.5013, 0.0525], ["Ga", 0.0003, 0.8341, 0.0524], ["Ga", 0.0012, 0.3344, 0.0521], ["N", 0.0, 0.5, 0.0657], ["N", 0.1667, 0.8333, 0.0657], ["N", 0.0, 0.0, 0.0657], ["N", 0.1667, 0.3333, 0.0657], ["N", 0.3333, 0.6667, 0.0657], ["N", 0.3333, 0.1667, 0.0657], ["N", 0.5, 0.5, 0.0657], ["N", 0.6667, 0.8333, 0.0657], ["N", 0.5, 0.0, 0.0657], ["N", 0.6667, 0.3333, 0.0657], ["N", 0.8333, 0.6667, 0.0657], ["N", 0.8333, 0.1667, 0.0657], ["Ga", 0.0, 0.5, 0.1055], ["Ga", 0.1667, 0.8333, 0.1055], ["Ga", 0.0, 0.0, 0.1055], ["Ga", 0.1667, 0.3333, 0.1055], ["Ga", 0.3333, 0.6667, 0.1055], ["Ga", 0.3333, 0.1667, 0.1055], ["Ga", 0.5, 0.5, 0.1055], ["Ga", 0.6667, 0.8333, 0.1055], ["Ga", 0.5, 0.0, 0.1055], ["Ga", 0.6667, 0.3333, 0.1055], ["Ga", 0.8333, 0.6667, 0.1055], ["Ga", 0.8333, 0.1667, 0.1055], ["N", 0.1667, 0.6667, 0.1185], ["N", 0.3333, 1.0, 0.1185], ["N", 0.1667, 0.1667, 0.1185], ["N", 0.3333, 0.5, 0.1185], ["N", 0.5, 0.8333, 0.1185], ["N", 0.5, 0.3333, 0.1185], ["N", 0.6667, 0.6667, 0.1185], ["N", 0.8333, 1.0, 0.1185], ["N", 0.6667, 0.1667, 0.1185], ["N", 0.8333, 0.5, 0.1185], ["N", 0.0, 0.8333, 0.1185], ["N", 1.0, 0.3333, 0.1185], ["Ga", 0.1667, 0.6667, 0.1582], ["Ga", 0.3333, 1.0, 0.1582], ["Ga", 0.1667, 0.1667, 0.1582], ["Ga", 0.3333, 0.5, 0.1582], ["Ga", 0.5, 0.8333, 0.1582], ["Ga", 0.5, 0.3333, 0.1582], ["Ga", 0.6667, 0.6667, 0.1582], ["Ga", 0.8333, 1.0, 0.1582], ["Ga", 0.6667, 0.1667, 0.1582], ["Ga", 0.8333, 0.5, 0.1582], ["Ga", 0.0, 0.8333, 0.1582], ["Ga", 1.0, 0.3333, 0.1582], ["N", 0.0, 0.5, 0.1712], ["N", 0.1667, 0.8333, 0.1712], ["N", 0.0, 0.0, 0.1712], ["N", 0.1667, 0.3333, 0.1712], ["N", 0.3333, 0.6667, 0.1712], ["N", 0.3333, 0.1667, 0.1712], ["N", 0.5, 0.5, 0.1712], ["N", 0.6667, 0.8333, 0.1712], ["N", 0.5, 0.0, 0.1712], ["N", 0.6667, 0.3333, 0.1712], ["N", 0.8333, 0.6667, 0.1712], ["N", 0.8333, 0.1667, 0.1712], ["Ga", 0.0, 0.5, 0.211], ["Ga", 0.1667, 0.8333, 0.211], ["Ga", 0.0, 0.0, 0.211], ["Ga", 0.1667, 0.3333, 0.211], ["Ga", 0.3333, 0.6667, 0.211], ["Ga", 0.3333, 0.1667, 0.211], ["Ga", 0.5, 0.5, 0.211], ["Ga", 0.6667, 0.8333, 0.211], ["Ga", 0.5, 0.0, 0.211], ["Ga", 0.6667, 0.3333, 0.211], ["Ga", 0.8333, 0.6667, 0.211], ["Ga", 0.8333, 0.1667, 0.211], ["N", 0.1667, 0.6667, 0.224], ["N", 0.3333, 1.0, 0.224], ["N", 0.1667, 0.1667, 0.224], ["N", 0.3333, 0.5, 0.224], ["N", 0.5, 0.8333, 0.224], ["N", 0.5, 0.3333, 0.224], ["N", 0.6667, 0.6667, 0.224], ["N", 0.8333, 1.0, 0.224], ["N", 0.6667, 0.1667, 0.224], ["N", 0.8333, 0.5, 0.224], ["N", 0.0, 0.8333, 0.224], ["N", 1.0, 0.3333, 0.224], ["H", 0.3333, 1.0, 0.2447], ["H", 0.1667, 0.1667, 0.2447], ["H", 0.3333, 0.5, 0.2447], ["H", 0.5, 0.8333, 0.2447], ["H", 0.6667, 0.6667, 0.2447], ["H", 0.6667, 0.1667, 0.2447], ["H", 0.8333, 0.5, 0.2447], ["H", 0.0, 0.8333, 0.2447], ["H", 1.0, 0.3333, 0.2447], ["Si", 0.6941, 0.5278, 0.625], ["N", 0.6492, 0.8666, 0.6636], ["O", 0.7749, 0.3593, 0.9237], ["O", 0.7764, 0.5562, 0.7829], ["Sn", 0.7346, 0.0815, 0.6594], ["O", 0.1188, 0.5992, 0.6925], ["O", 0.981, 0.5072, 0.9599], ["O", 0.8157, 0.2308, 0.9655], ["O", 0.0311, 0.6728, 0.8085], ["O", 0.9325, 0.4956, 0.8697], ["O", 0.0331, 0.0524, 0.779], ["Si", 0.9847, 0.0517, 0.6337], ["N", 0.966, 0.0434, 0.8397], ["N", 0.3369, 0.5049, 0.9173], ["Si", 0.9447, 0.1575, 0.8611], ["O", 0.3158, 0.8478, 0.813], ["Si", 0.9789, 0.1531, 0.7889], ["O", 0.0325, 0.4952, 0.6071], ["Si", 0.1742, 0.4974, 0.6172], ["O", 0.9814, 0.0743, 0.6014], ["O", 0.3429, 0.0307, 0.6452], ["O", 0.7779, 0.5059, 0.8329], ["O", 0.1582, 0.2642, 0.7381], ["Si", 0.4845, 0.8202, 0.6751], ["O", 0.9469, 0.851, 0.868], ["Si", 0.0754, 0.6264, 0.8813], ["N", 0.6916, 0.4006, 0.6431], ["O", 0.3216, 0.1625, 0.603], ["O", 0.528, 0.7958, 0.8158], ["O", 0.5841, 0.1009, 0.9056], ["Si", 0.8625, 0.6228, 0.8101], ["O", 0.415, 0.3679, 0.7108], ["Si", 0.9803, 0.8918, 0.8366], ["O", 0.5002, 0.9585, 0.8522], ["Sn", 0.0844, 0.6402, 0.7361], ["Si", 0.4836, 0.9109, 0.8208], ["O", 0.0328, 0.7497, 0.7101], ["O", 0.6014, 0.0504, 0.7498], ["O", 0.6675, 0.8393, 0.6082], ["Si", 0.8895, 0.3537, 0.9432], ["O", 0.5231, 0.3057, 0.9216], ["O", 0.1418, 0.0951, 0.6442], ["O", 0.1755, 0.3587, 0.607], ["Si", 0.9688, 0.7827, 0.6299], ["O", 0.8291, 0.1256, 0.7789], ["O", 0.3877, 0.9245, 0.6009], ["Si", 0.3431, 0.507, 0.9516], ["O", 0.1744, 0.1733, 0.9195], ["O", 0.6055, 0.385, 0.7449], ["O", 0.0856, 0.2775, 0.873], ["Si", 0.7053, 0.7968, 0.6374], ["O", 0.0125, 0.6745, 0.9058], ["Si", 0.238, 0.0541, 0.6262], ["O", 0.0958, 0.482, 0.7513], ["O", 0.0283, 0.7314, 0.6552], ["Si", 0.3552, 0.633, 0.894], ["O", 0.1527, 0.7367, 0.8569], ["Sn", 0.6001, 0.9544, 0.884], ["Sn", 0.0613, 0.7414, 0.9419], ["Si", 0.7505, 0.4341, 0.761], ["O", 0.134, 0.925, 0.8282], ["O", 0.5992, 0.4507, 0.5974], ["O", 0.9817, 0.3233, 0.9224], ["O", 0.8006, 0.1002, 0.8755], ["Si", 0.4992, 0.2885, 0.7209], ["O", 0.8508, 0.5135, 0.6855], ["Si", 0.7804, 0.4846, 0.8653], ["O", 0.3858, 0.6047, 0.8639], ["O", 0.8281, 0.8192, 0.9149], ["O", 0.3138, 0.635, 0.6065], ["O", 0.1347, 0.9323, 0.9296], ["Si", 0.5717, 0.4253, 0.9446], ["O", 0.6385, 0.627, 0.6396], ["Si", 0.7617, 0.737, 0.9429], ["O", 0.6606, 0.4081, 0.9681], ["Sn", 0.1324, 0.0458, 0.7407], ["O", 0.1174, 0.8931, 0.6122], ["O", 0.8789, 0.7144, 0.9611], ["O", 0.5914, 0.2951, 0.695], ["O", 0.3929, 0.8305, 0.6505], ["O", 0.6827, 0.805, 0.8709], ["O", 0.3336, 0.4923, 0.7487], ["Si", 0.1603, 0.0723, 0.9445], ["O", 0.6613, 0.333, 0.8759], ["Si", 0.2958, 0.3938, 0.7211], ["O", 0.9251, 0.1391, 0.649], ["O", 0.1762, 0.5016, 0.65], ["Si", 0.6324, 0.2643, 0.9063], ["N", 0.9564, 0.1387, 0.8251], ["O", 0.6996, 0.8093, 0.9619], ["O", 0.5814, 0.0517, 0.8028], ["Si", 0.6818, 0.1299, 0.7771], ["O", 0.6013, 0.0775, 0.6322], ["N", 0.3697, 0.125, 0.731], ["Sn", 0.4227, 0.9753, 0.7304], ["O", 0.2112, 0.4181, 0.6974], ["O", 0.7518, 0.6027, 0.8792], ["Si", 0.7963, 0.7661, 0.8835], ["Si", 0.7245, 0.3638, 0.6741], ["O", 0.189, 0.5928, 0.8942], ["O", 0.2676, 0.8, 0.7456], ["Si", 0.1703, 0.3977, 0.7593], ["Si", 0.4349, 0.9665, 0.632], ["O", 0.105, 0.3172, 0.7874], ["O", 0.4526, 0.4491, 0.9628], ["N", 0.8541, 0.6496, 0.6101], ["N", 0.8874, 0.8738, 0.6401], ["O", 0.8632, 0.7691, 0.8177], ["Sn", 0.5401, 0.6443, 0.8368], ["O", 0.387, 0.6626, 0.6861], ["O", 0.024, 0.0374, 0.9632], ["O", 0.4627, 0.7904, 0.905], ["O", 0.7323, 0.2959, 0.7768], ["O", 0.5054, 0.9365, 0.6978], ["Si", 0.0, 0.6513, 0.6837], ["Si", 0.2253, 0.5471, 0.6799], ["O", 0.2084, 0.7941, 0.9679], ["O", 0.6533, 0.5809, 0.932], ["O", 0.1937, 0.3806, 0.963], ["O", 0.3009, 0.1408, 0.9636], ["Sn", 0.1496, 0.3286, 0.9114], ["Si", 0.1652, 0.7939, 0.8262], ["O", 0.3881, 0.654, 0.9655], ["O", 0.7848, 0.2558, 0.677], ["O", 0.8835, 0.5111, 0.7416]]}, "definitions": "The barrier for holes is the channel's valence edge less the insulator's, and that for electrons is the insulator's conduction edge less the channel's. By our own rule, the glass's valence edge passes over one filled level for every 20 anions, which in oxides usually puts it 0.2 to 0.7 eV under the highest, and with nitrogen can put it further. Its conduction edge passes over up to as many empty levels that are spread over fewer than ten atoms.", "notes_on_the_results": {"why_null": "Most of this design's stacks have no gap, so charge can cross their interfaces and pin the line-up. The mean barriers are left null, as are those of each stack with no gap."}, "run_times": ["r²SCAN and HSE06 on the channel's crystal (4 atoms): 11 s on 16 vCPUs (Intel Xeon).", "melt, quench and vibrations of the glass with PET-MAD, 6 runs (116 atoms): 1,977 to 2,697 s each on 4 vCPUs (AMD EPYC).", "r²SCAN relaxation of the glass in the DFT code, 6 runs (116 atoms): 397 to 1,104 s each on 16 vCPUs (Intel Xeon).", "levels of the glass in the DFT code, once with HSE06 and twice with dielectric-dependent PBE0, 6 runs (116 atoms): 349 to 470 s each on 16 vCPUs (Intel Xeon).", "melt and quench of the insulator on the channel with PET-MAD, 10 runs (293 atoms): 1,261 to 1,704 s each on 16 vCPUs (AMD EPYC).", "r²SCAN relaxation of the stack in the DFT code, 10 runs (383 atoms): 493 to 1,482 s each on 16 vCPUs (Intel Xeon)."]}